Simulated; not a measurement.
{"property": "capture of carriers at a defect's level", "host": "α-quartz SiO₂", "formula": "SiO2", "space_group": "P3_221", "defect": "N on a site of O next to S on a site of O", "symbol": "N_O–S_O", "level": "(0/-1)", "method": "Every value is calculated by DFT, and not measured, in our plane-wave PAW DFT code. Each is under its method's name: the screened hybrid HSE06; DD-r²SCAN, which is r²SCAN with a share of 1/ε∞ = 0.417 of unscreened exact exchange; the middle-range hybrid HISS; or plain r²SCAN, whose gap is too narrow. The cell has 144 sites, on r²SCAN's lattice, with one mean-value k-point and smooth cutoffs centred on 510 eV (HSE06 and HISS) and 540 eV (DD-r²SCAN and r²SCAN). Each charge's start came from a search of many sites, shapes and spins in r²SCAN and HSE06, on an earlier build. HSE06 relaxed those starts. To find two states that a downhill path joins, one charge's structure is then given the other charge and relaxed. Each method relaxed both states at those spins, and followed each along the line through the minima, with closed shells kept unpolarised. Lower electronic states were searched for at both minima's structures, and not at the other points. The points take a looser SCF tolerance than the default, which moved a test's energy by under 0.2 meV. Where the carrier leaves its orbital on the defect, the difference of the two curves is extended as a straight line. Levels have Kumagai and Oba's correction (Phys. Rev. B 89, 195205), and count from that method's own band edges. The ions beyond the cell are added, as a second vibration that a point charge displaces, to the relaxation energies, Huang–Rhys factors, light, barriers and cross-sections. Cross-sections follow Alkauskas, Yan and Van de Walle (Phys. Rev. B 90, 075202), on each method's anharmonic curves. All take HSE06's electron–phonon coupling with the bands within 26 meV of the edge, uncorrected for the cell's charge, and a point charge's Sommerfeld factor at HSE06's harmonic mean mass. That analysis is by our own code. There is no spin–orbit coupling, dispersion term, vibrational entropy or narrowing of the gap by vibrations.", "lab_check": {"result": "This kind missed most of the marks that were set before it was compared with measurements. Only its levels passed. The figures are HSE06's, mostly for Si, Ge and GaN, and no gate oxide or silicon nitride was checked.", "levels": "Passed in HSE06 and DD-r²SCAN, and missed in the other two. 55 of 57 were found, and missed by 0.13 eV on average (10% of the gap), and by up to 0.67. DD-r²SCAN's missed by 0.13, HISS's by 0.18 and r²SCAN's by 0.28. Differences within a host missed by 0.14 eV, which is 90% of their mean size, though those over 0.2 eV had the right sign in 93% of pairs. The only three in oxides (Ga₂O₃ and ZnO) were all about 0.4 eV too shallow (34 to 71% of their depth). HSE06's gaps of GaN and AlN are 8% too narrow, and the other hybrids' 5 to 16% too wide. Oxides' gaps may be further off.", "relaxation_energies": "Missed. 20 were too large by 0.17 eV on average (53% of the measured mean), as an offset and not a factor, and the other hybrids' were larger still. In GaN about 0.07 eV of that comes from how the measured ones are defined. Changes within a host were good to 28%, and those over 0.1 eV had the right sign in 96% of pairs. Ten phonon energies were 37% too low, largely as they leave out the ions beyond the cell.", "light": "Missed. All 16 energies were too low, by 0.45 eV on average (17%; DD-r²SCAN's missed by 12% and HISS's by 11%) and by up to 1.3 in ZnO, though changes over 0.2 eV within a host all had the right sign. Ten widths in GaN were within 11% on average, but their order was unreliable.", "cross_sections": "Missed badly. 30 of 44 got a value. The 16 that release under three times their relaxation energy were off by a median factor of 10, and by up to 10⁵. The other 14 were off by a median factor of about 6,000, and by up to 10¹⁰ or more, nearly all too low, as were all 7 at attractive centres.", "barriers": "Missed. The cross-sections' own had a value for only 11, which missed by 0.02 eV on average, or as much as their size. Of the 16 classical barriers on the curves, 8 were under 0.1 eV, and the rest were 0.12 to 2.3 eV. So a high barrier or a small cross-section here doesn't show that the real capture is slow."}, "known_error": "A random sample, of 69 levels of 25 defects, was repeated in HSE06 in a cell about twice as large, at one k-point. In gaps over 2 eV the levels moved by 0.3% of the gap on average, the relaxation energies by 1.5% of their mean and the barriers by 5% of theirs. In narrower gaps those were 1.3%, 7% and 27%, the last mostly in a few cases. Cross-sections typically moved under twofold, but at worst by over 10⁵ (in Ge). By the later, fuller set of those repeats, about one in nine distances between the minima, and one in seven Huang–Rhys factors, moved by 10% or more. Searching 26 crossings in all coordinates changed their barriers by about 20% of their mean, and lowered 5 by over 0.1 eV. In a small cell, VASP's HSE06 repeated 172 sums of the two relaxation energies to 0.3% of their mean in the wider gaps, and to 0.5% in the narrower. In one more it ended in another electronic state, and was 55% higher. A barrier that rests on an extended curve is rough. Searching 61 defects again, with three times the random moves, found a lower state at 7 of their 183 stable charges (4%).", "definitions": "Q is the mass-weighted distance along the straight line from the higher charge's minimum (x = 0) to the lower's (x = 1). A charge's relaxation energy is its energy at the other's structure above its own minimum. Its phonon energy is from the cell's curvature along Q about that minimum, and its Huang–Rhys factor counts the phonons in its relaxation. A barrier on the curves is the least classical energy at which the two states meet, with the carrier at its band's edge. Tunnelling or a crossing off the line can make a real activation energy far lower, and a repulsive centre's field adds to it. Marcus's is (released − λ)²/4λ, for the mean relaxation energy λ, where the two are within twofold. A capture is inverted if it releases more than the final charge's relaxation energy. Light's energies are vertical ones, between the level and that band's edge. They're given where they lie in the gap and both charges keep the carrier on the defect, and don't show that it glows. A width is at half height, for a Gaussian. It takes one vibration along the line for all those in the cell, and so is narrower than they would give wherever soft and stiff ones both take part. A cross-section is for direct capture by many phonons alone, into one final structure, and is the coefficient over √(3kT/m), with the density-of-states mass. It leaves out capture through excited or hydrogen-like states, other vibrations, Auger capture and light, so a real one can be far larger. The carrier is taken to be in its band, though many oxides trap holes by themselves. A host's atom between the sites, with an empty site beside it, has sometimes just swung aside by about 1 Å, with its bonds whole. A small v is a vacancy.", "notes_with_values_in_HSE06_unless_they_name_another_method": ["Some of these results are doubtful; see the notes after them."], "band_gap_eV": {"HSE06": 7.82, "DD-r²SCAN": 10.58, "HISS": 8.97, "r²SCAN": 6.61}, "level_above_valence_band_eV": {"HSE06": 3.57, "DD-r²SCAN": 5.44, "HISS": 4.34, "r²SCAN": 2.74}, "distance_between_the_minima_u½Å": {"HSE06": 1.69, "DD-r²SCAN": 1.68, "HISS": 1.67, "r²SCAN": 1.74}, "longest_move_of_an_atom_Å": {"HSE06": 0.14, "DD-r²SCAN": 0.14, "HISS": 0.14, "r²SCAN": 0.14}, "part_of_each_relaxation_energy_from_ions_beyond_the_cell_eV": 0.33, "states": [{"charge": 0, "net_spin_μB": 1, "structure_in_HSE06": "One N lies on a 2-fold site of O, with 2 Si at 1.69 to 1.71 Å. One S lies 0.59 Å from a 2-fold site of O, with 2 Si at 2.07 to 2.09 Å. Those two atoms are 3.16 Å apart.", "relaxation_energy_eV": {"HSE06": 1.15, "DD-r²SCAN": 1.26, "HISS": 1.24, "r²SCAN": 1.06}, "phonon_energy_meV": {"HSE06": 48, "DD-r²SCAN": 51, "HISS": 51, "r²SCAN": 45}, "Huang_Rhys_factor": {"HSE06": 20.0, "DD-r²SCAN": 21.0, "HISS": 21.0, "r²SCAN": 19.0}}, {"charge": -1, "net_spin_μB": 0, "structure_in_HSE06": "One N lies on a 2-fold site of O, with 2 Si at 1.61 to 1.62 Å. One S lies 0.64 Å from a 2-fold site of O, with 2 Si at 2.05 to 2.14 Å. Those two atoms are 3.21 Å apart.", "relaxation_energy_eV": {"HSE06": 1.21, "DD-r²SCAN": 1.29, "HISS": 1.28, "r²SCAN": 1.16}, "phonon_energy_meV": {"HSE06": 53, "DD-r²SCAN": 56, "HISS": 56, "r²SCAN": 49}, "Huang_Rhys_factor": {"HSE06": 19.0, "DD-r²SCAN": 20.0, "HISS": 20.0, "r²SCAN": 19.0}}], "electron_capture": {"reaction": "N_O–S_O(0) + e⁻ → N_O–S_O(-1)", "centre": "neutral", "energy_released_eV": {"HSE06": 4.25, "DD-r²SCAN": 5.15, "HISS": 4.64, "r²SCAN": 3.87}, "barrier_on_the_curves_eV": {"DD-r²SCAN": "over 2.5"}, "Marcus's_barrier_eV": {"HSE06": 1.99, "DD-r²SCAN": "over 2.5", "HISS": 2.25, "r²SCAN": 1.71}, "emitted_light_eV": {"HSE06": 3.04, "DD-r²SCAN": 3.85, "HISS": 3.35, "r²SCAN": 2.71}, "its_width_at_0_K_eV": {"HSE06": 0.69, "DD-r²SCAN": 0.71, "HISS": 0.71, "r²SCAN": 0.67}, "absorbed_light_that_frees_the_carrier_eV": {"HSE06": 5.4, "DD-r²SCAN": 6.4, "HISS": 5.88, "r²SCAN": 4.93}, "doubts_on_the_cross_section": "In HSE06 the capture releases over three times its relaxation energy, where one vibration gives far too little, and other routes usually take over.", "direct_multiphonon_cross_section_at_300_K_cm²": {"HSE06": "under 1e-24", "DD-r²SCAN": "under 1e-24", "HISS": "under 1e-24", "r²SCAN": "under 1e-24"}, "in_HSE06": {"coupling_eV_per_u½Å": 0.0067, "coupling_taken_at": "N_O–S_O(-1)", "Sommerfeld_factor_at_300_K": 1.0}}, "hole_capture": {"reaction": "N_O–S_O(-1) + h⁺ → N_O–S_O(0)", "centre": "attractive", "energy_released_eV": {"HSE06": 3.57, "DD-r²SCAN": 5.44, "HISS": 4.34, "r²SCAN": 2.74}, "barrier_rests_on_an_extended_curve_in": "HSE06, DD-r²SCAN, HISS and r²SCAN", "barrier_on_the_curves_eV": {"DD-r²SCAN": "over 2.5"}, "Marcus's_barrier_eV": {"HSE06": 1.21, "DD-r²SCAN": "over 2.5", "HISS": 1.88, "r²SCAN": 0.6}, "emitted_light_eV": {"HSE06": 2.42, "DD-r²SCAN": 4.18, "HISS": 3.1, "r²SCAN": 1.68}, "its_width_at_0_K_eV": {"HSE06": 0.66, "DD-r²SCAN": 0.7, "HISS": 0.7, "r²SCAN": 0.62}, "absorbed_light_that_frees_the_carrier_eV": {"HSE06": 4.79, "DD-r²SCAN": 6.73, "HISS": 5.62, "r²SCAN": 3.9}, "doubts_on_the_cross_section": "In HSE06 the capture releases over three times its relaxation energy, where one vibration gives far too little, and other routes usually take over. With the coupling at N_O–S_O(-1) instead, HSE06 gives 2.4e-22 cm². An attractive centre often captures much faster through its hydrogen-like states.", "direct_multiphonon_cross_section_at_300_K_cm²": {"HSE06": 1.9e-23, "DD-r²SCAN": "under 1e-24", "HISS": "under 1e-24", "r²SCAN": 1e-19}, "in_HSE06": {"coupling_eV_per_u½Å": 0.0054, "coupling_taken_at": "N_O–S_O(0)", "Sommerfeld_factor_at_300_K": 63.0, "coefficient_at_300_K_cm³_per_s": 1.1e-16, "cross_section_cm²": {"150 K": 1.6e-23, "450 K": 5e-23}, "its_activation_energy_near_300_K_eV": 0.04}}, "agreement_between_methods": {"the_level_lies": {"in the gap's lower half": "HSE06, HISS and r²SCAN", "in the gap's upper half": "DD-r²SCAN"}, "the_lower_barrier_on_the_curves_is": {"neither, within 0.05 eV or both too high": "HSE06 and DD-r²SCAN", "the electron's": "HISS", "the hole's": "r²SCAN"}, "the_electron's_capture_is": {"inverted": "HSE06, DD-r²SCAN, HISS and r²SCAN"}, "the_hole's_capture_is": {"inverted": "HSE06, DD-r²SCAN, HISS and r²SCAN"}, "range_of_λ_among_the_hybrids_as_percent_of_its_mean": 7}, "atoms_in_HSE06": {"orbital_that_takes_the_carrier": "By Löwdin's projections at x = 0.5 and one k-point, which can make like atoms differ, it has 74% on N1 (mostly p) and 10% on S1 (mostly p), and 0% on the half of the atoms that is furthest from the defect.", "bonds_and_near_distances_that_change_most_Å_from_0_to_-1": ["Si2–N1 1.711 → 1.621", "Si1–N1 1.692 → 1.607", "Si1–S1 2.086 → 2.137", "Si2–O2 1.611 → 1.648", "O3–Si2 1.610 → 1.646", "Si2–O1 1.614 → 1.650"], "columns": "atom | place at x = 0, in Å from the defect's middle | move to x = 1, in Å | moments at x = 0 and 1, in μB | Bader charges likewise", "nearest_atoms": ["N1 | 0.18 1.28 -0.90 | -0.03 0.05 0.04 | 0.73 0.00 | -1.64 -2.32", "S1 | -0.18 -1.28 0.90 | 0.04 -0.04 0.01 | 0.06 0.00 | -1.41 -1.46", "Si1 | 0.90 -0.20 -0.51 | -0.07 0.12 -0.01 | 0.06 0.00 | 3.20 3.19", "Si2 | -0.85 1.81 -2.16 | 0.07 -0.01 0.06 | 0.06 0.00 | 3.31 3.29", "Si3 | -1.99 -0.44 1.47 | 0.06 -0.03 -0.01 | 0.01 0.00 | 3.25 3.23", "O1 | 0.14 2.42 -3.29 | -0.06 0.00 -0.09 | 0.03 0.00 | -1.66 -1.68", "O2 | -1.82 2.94 -1.55 | 0.02 0.07 -0.09 | 0.01 0.00 | -1.67 -1.68", "O3 | -1.75 0.66 -2.83 | 0.01 0.03 0.00 | 0.00 0.00 | -1.68 -1.68"]}, "curves_in_HSE06": {"columns": "x | Q in u½Å | the cell's energy in eV above its own minimum, of N_O–S_O(0) | of N_O–S_O(-1). Brackets mark a point that the curve leaves out, as one charge's electrons are changing their state there or before it, and a dash one that wasn't obtained.", "points": ["-1.93 | -3.25 | 2.586 | 6.467", "-1.39 | -2.34 | 1.387 | 4.502", "-0.89 | -1.50 | 0.589 | 2.939", "-0.42 | -0.71 | 0.134 | 1.718", "0.00 | 0.00 | 0.000 | 0.882", "0.25 | 0.42 | 0.049 | 0.506", "0.50 | 0.84 | 0.200 | 0.229", "0.75 | 1.27 | 0.456 | 0.058", "1.00 | 1.69 | 0.818 | 0.000", "1.39 | 2.35 | 1.564 | 0.148", "1.78 | 3.01 | (2.356) | 0.609", "2.17 | 3.67 | – | 1.409", "2.58 | 4.35 | – | 2.609"]}, "host_crystal": {"primitive_cell_Å": ["4.9192 0.0000 0.0000", "-2.4596 4.2602 0.0000", "0.0000 0.0000 5.4160"], "supercell_matrix": [[-2, 1, 0], [-2, -3, 0], [2, 1, 2]], "nearest_image_Å": 13, "means_over_directions_in_r²SCAN": {"optical_permittivity": 2.4, "static_permittivity": 4.5, "mean_longitudinal_optical_phonon_meV": 124}, "masses_of_one_band_and_valley_in_HSE06": {"electron": {"density_of_states": 0.49, "harmonic_mean": 0.49}, "hole": {"density_of_states": 4.2, "harmonic_mean": 3.0}}}, "notes_on_the_results": {"notes_with_values_in_HSE06_unless_they_name_another_method": ["This N_O–S_O(0) lies 0.15 eV above the lowest that was found at that charge, and so is metastable. The level between the two charges' lowest states is at 3.72 eV from the valence band's edge.", "A level that involves a strongly relaxed state can depend on the cell. "]}, "run_times": ["HSE06 relaxation and search for lower electronic states in our DFT code, 4 runs (144 atoms): 20 to 29 s each on one H100.", "HSE06 in our DFT code: both charges' relaxations, the points of both curves, and the searches for lower electronic states (144 atoms): 157 s on one H100.", "HSE06 relaxation of the perfect supercell, and band edges in the primitive cell, in our DFT code (144 atoms): 15 s on one H200.", "HSE06 electron–phonon couplings with the band edges in our DFT code (144 atoms): 128 s on one H100.", "DD-r²SCAN in our DFT code: both charges' relaxations, the points of both curves, and the searches for lower electronic states (144 atoms): 207 s on one H100.", "DD-r²SCAN relaxation of the perfect supercell, and band edges in the primitive cell, in our DFT code (144 atoms): 14 s on one H200.", "HISS in our DFT code: both charges' relaxations, the points of both curves, and the searches for lower electronic states (144 atoms): 183 s on one H100.", "HISS relaxation of the perfect supercell, and band edges in the primitive cell, in our DFT code (144 atoms): 24 s on one H200.", "r²SCAN in our DFT code: both charges' relaxations, the points of both curves, and the searches for lower electronic states (144 atoms): 560 s on 32 vCPUs (AMD EPYC 9755).", "r²SCAN relaxation of the perfect supercell, and band edges in the primitive cell, in our DFT code (144 atoms): 10 s on 32 vCPUs (AMD EPYC)."]}